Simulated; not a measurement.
{"formula": "In2AsP", "space_group": "R3m", "property": "refractive index and optical absorption", "method": {"name": "r²SCAN+rVV10 by independent particles, moved to HSE06's gap, without excitons, local fields, phonons or spin–orbit coupling", "program": "dft", "known_error": "In our tests on 54 crystals with direct gaps over 1.2 eV, it missed the refractive index measured below the gap by 3% on average, while Abbe numbers were about a quarter too high, and absorption near the edge was often only half the measured."}, "caution": "Some of these results are doubtful; see the notes after them.", "values": {"refractive_index_at_long_wavelengths": 3.21, "electronic_permittivity": 10.3, "refractive_index_at_589_nm": 3.61, "refractive_index_at_589_nm_by_polarisation": {"across c": 3.61, "along c": 3.6}, "birefringence_at_long_wavelengths": 0.012, "birefringence_at_589_nm": 0.015, "abbe_number": null, "onset_of_direct_absorption_at_1_per_μm_eV": 0.92, "onset_above_band_gap_eV": 0.09, "onset_of_direct_absorption_at_10_per_μm_eV": 2.32, "direct_absorption_at_589_nm_per_μm": 7.5, "efficiency_of_an_ideal_solar_cell_0.5_μm_thick_by_direct_absorption_percent": 25.0}, "structure": {"cell": {"a": 4.23, "c": 20.728}, "sites": [["In", "3a", 0, 0, 0], ["In", "3a", 0, 0, 0.4955], ["As", "3a", 0, 0, 0.6224], ["P", "3a", 0, 0, 0.1231]], "relaxed_in": "r²SCAN+rVV10", "starting_structure": "a calculated one from the Alexandria database"}, "ground_state": {"method": "r²SCAN+rVV10", "program": "dft", "energy_above_hull_meV_per_atom": 6, "magnetic_order": "none"}, "notes_on_the_results": {"notes": ["Every transition is moved up by 0.32 eV, which makes the least direct gap 0.83 eV, as in HSE06. That is also its band gap.", "The transition across r²SCAN+rVV10's least direct gap, at Γ, is allowed: its Kane energy 2|p|²/m is 8.51 eV, as a mean over polarisations (13 across c and 0.00 along c). That is summed over the 2 transitions within about 0.03 eV of the lowest. Another strong transition lies only 0.08 eV higher, and isn't counted.", "Some polarisation reaches 1 per μm at 0.89 eV, and at 0.97 eV all of them do, a spread of 0.08 eV. By axis, it is first reached at 0.89 eV across c and 0.97 eV along c.", "Up to 8 eV, the mean ε₂, smoothed, has peaks of 11 at 3.0 eV, 26 at 4.8 eV and 11 at 6.2 eV.", "Light of 589 nm lies above the direct gap, so the index there is the real part of a complex one, which we haven't tested and which can change fast with the wavelength. The mean index rises by 0.4408 from 656 to 486 nm, for an Abbe number of 5.9, which doesn't count, since the crystal absorbs at or near those wavelengths.", "Sunlight (AM1.5G) offers 52.7 mA/cm² above the band gap of 0.83 eV, of which a film 500 nm thick on a mirror, with no reflection at its front, absorbs 49.6. With only the radiative loss of a perfect absorber with that gap, a film's efficiency would be 25.0%.", "Spin–orbit coupling, which is left out, narrows the band gap by 0.08 eV, and may move the onsets by as much.", "The onsets share the error of HSE06's gap. In our tests on 27 semiconductors to which it gave under 1 eV, HSE06 missed the measured gap by 0.2 eV on average.", "The remaining notes are on the crystal's structure and ground state.", "At its size, the gap in r²SCAN+rVV10 is typically 20 to 40% too narrow, by our tests, and can be under half the real one."]}, "run_times": {"this_property": ["HSE06 single point with band energies (4 atoms, 196 k-points, bands at 2 k-points): 22 s on 16 vCPUs (AMD EPYC).", "r²SCAN+rVV10 single point with independent-particle optics, 2 runs (4 atoms, 338 k-points): 13 s (1 k-point for the optics, 7 empty bands) and 18 min (20 empty bands) on 4 vCPUs (AMD EPYC).", "Together these used 78 vCPU-minutes."]}}